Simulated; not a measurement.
{"formula": "Sr5Bi3O", "space_group": "I4/mcm", "property": "band gap", "method": {"name": "HSE06, without phonons or spin–orbit coupling", "program": "dft", "known_error": "We have no test on such magnets, and in our tests on 44 magnetic insulators of 3d metals HSE06 missed the measured gap by 0.7 eV on average."}, "notes": ["Whether the gap is direct is judged in the zone of the magnetic cell, which is twice as large as the crystal's primitive cell and folds its bands.", "Spin–orbit coupling, which is left out, may narrow or close this gap.", "In our tests on 266 insulators with bismuth, it took 0.45 eV off the gap in the median, and up to 1.7.", "HSE06 with spin–orbit coupling isn't set up here for magnets.", "The remaining notes are on the crystal's structure and ground state.", "r²SCAN+rVV10 can choose the wrong magnetic order, or give one to a crystal that really has none."], "caution": "The crystal's structure or ground state is in some doubt; see the notes after the results.", "structure": {"cell": {"a": 8.822, "c": 15.297}, "sites": [["Sr", "4c", 0, 0, 0], ["Sr", "16l", 0.1475, 0.6475, 0.1532], ["Bi", "4a", 0, 0, 0.25], ["Bi", "8h", 0.3558, 0.8558, 0], ["O", "4b", 0, 0.5, 0.25]], "relaxed_in": "r²SCAN+rVV10", "starting_structure": "a calculated one from the Alexandria database"}, "values": {"band_gap_eV": 0.13, "gap_type": "direct", "least_direct_gap_eV": 0.13, "band_gap_with_spin_orbit_eV": null, "sizes_of_the_largest_moments_within_atomic_spheres_μB": {"Bi": 0.19}}, "ground_state": {"method": "r²SCAN+rVV10", "program": "dft", "energy_above_hull_meV_per_atom": 16, "band_gap_eV": 0.1, "band_gap_with_spin_orbit_eV": 0.0, "magnetic_order": "antiferromagnetic"}, "notes_on_the_results": {"notes": ["The remaining notes are on the crystal's structure and ground state.", "The moments vanish in a run with spin–orbit coupling, so the magnetic order that is given may exist only without it."]}, "run_times": {"this_property": ["HSE06 single point with band energies, 3 runs (36 atoms, 4 k-points, spin-polarised): from 1.9 min (bands at 4 k-points) to 2.8 min (bands at 6 k-points) on 32 vCPUs (AMD EPYC), summing to 6.8 min."]}}